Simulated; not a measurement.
{"formula": "TlIn5Br6", "space_group": "C2/m", "property": "band gap", "method": {"name": "HSE06, without phonons or spin–orbit coupling, but for the values that name the coupling", "program": "dft", "known_error": "In our tests on 31 oxides and halides of Zn, Cd, Ga, In, Ge, Sn or Sb, HSE06's gap was nearly always narrower than the measured one, by 0.55 eV on average."}, "notes": ["The change that spin–orbit coupling makes to the gap is from HSE06 made self-consistent with it.", "In our tests on five halides of Tl or Pb, HSE06's gap with the coupling was 0.4 to 1.0 eV narrower than the measured one.", "Coordinates of k are in the reciprocal axes of the conventional cell."], "structure": {"cell": {"a": 8.036, "b": 13.907, "c": 8.038, "beta": 109.44}, "sites": [["Tl", "2a", 0, 0, 0], ["In", "2d", 0, 0.5, 0.5], ["In", "4g", 0, 0.3328, 0], ["In", "4h", 0, 0.1655, 0.5], ["Br", "4i", 0.2528, 0, 0.7512], ["Br", "8j", 0.2482, 0.3325, 0.7482]], "relaxed_in": "r²SCAN+rVV10", "starting_structure": "a calculated one from the Alexandria database"}, "values": {"band_gap_eV": 1.72, "gap_type": "direct", "valence_top_at": "Γ", "conduction_bottom_at": "Γ", "least_direct_gap_eV": 1.72, "band_gap_with_spin_orbit_eV": 1.66, "least_direct_gap_with_spin_orbit_eV": 1.66}, "ground_state": {"method": "r²SCAN+rVV10", "program": "dft", "energy_above_hull_meV_per_atom": 69, "band_gap_eV": 1.32, "band_gap_with_spin_orbit_eV": 1.26, "magnetic_order": "none"}, "notes_on_the_results": {"notes": ["The conduction bands are as low at the zone-boundary point k = (0.5, 0.5, −0.5), to within 0.01 eV."]}, "run_times": {"this_property": ["HSE06 single point with band energies (12 atoms, 36 k-points, bands at 1 k-point): 24 s on 32 vCPUs (Intel Xeon).", "HSE06 single point (12 atoms, 8 k-points): 17 s on 16 vCPUs (Intel Xeon).", "HSE06+SOC single point (12 atoms, 8 k-points): 64 s on 16 vCPUs (Intel Xeon).", "Together these used 34 vCPU-minutes."]}}